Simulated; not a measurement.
{"formula": "Be(NH3)2F2", "space_group": "P2_1/c", "property": "spin–orbit splittings at the band edges", "method": {"name": "r²SCAN with spin–orbit coupling", "program": "dft", "known_error": "In our tests on 11 semiconductors with no atom heavier than tellurium, r²SCAN's split-off energies were typically 5% under the measured ones (in Carrier and Wei, arXiv:cond-mat/0403409), while its gaps are usually too narrow, and its spin splittings have had only one test against measurement (Sakano et al., arXiv:1205.3005)."}, "notes": ["The bands, and so the gap, were made self-consistent with spin–orbit coupling, with no atom moved.", "The crystal has an inversion, which with time reversal keeps every level twofold, so no band's spins are split.", "The remaining notes are on the crystal's structure and ground state.", "In a crystal of molecules, the gap in r²SCAN+rVV10 was typically 35 to 45% narrower than by G₀W₀ in our tests."], "structure": {"cell": {"a": 4.783, "b": 6.612, "c": 10.287, "beta": 91.56}, "sites": [["Be", "4e", 0.145, 0.1357, 0.1822], ["N", "4e", 0.2756, 0.148, 0.6075], ["N", "4e", 0.3008, 0.5805, 0.6214], ["H", "4e", 0.1553, 0.0296, 0.6363], ["H", "4e", 0.2417, 0.7012, 0.6757], ["H", "4e", 0.2504, 0.6128, 0.5263], ["H", "4e", 0.2574, 0.1525, 0.5081], ["H", "4e", 0.4784, 0.1132, 0.6304], ["H", "4e", 0.5134, 0.5718, 0.6304], ["F", "4e", 0.1715, 0.6335, 0.3469], ["F", "4e", 0.2006, 0.1389, 0.3296]], "relaxed_in": "r²SCAN+rVV10", "starting_structure": "a calculated one from the Materials Project"}, "values": {"r²SCAN_gap_without_the_coupling_eV": 6.87, "r²SCAN_gap_with_the_coupling_eV": 6.87, "valence_top_at": "Γ", "conduction_bottom_at": "Γ", "valence_spin_splitting_meV": 0, "valence_spin_splitting_coefficient_α_eV_Å": 0, "conduction_spin_splitting_meV": 0, "conduction_spin_splitting_coefficient_α_eV_Å": 0}, "ground_state": {"method": "r²SCAN+rVV10", "program": "dft", "energy_above_hull_meV_per_atom": 0, "magnetic_order": "none"}, "notes_on_the_results": {"notes": ["Without the coupling, neither edge is a threefold level that lies clear of the other bands, so no split-off energy is given."]}, "run_times": {"this_property": ["r²SCAN single point (44 atoms, 30 k-points): 9 s on 4 vCPUs (AMD EPYC).", "r²SCAN single point (44 atoms, 120 k-points): 9 s on 16 vCPUs (AMD EPYC).", "r²SCAN single point with band energies, 2 runs (44 atoms, 30 k-points): 5 s (bands at 5 k-points) and 9 s (bands at 71 k-points) on 16 vCPUs (AMD EPYC).", "r²SCAN+SOC single point with band energies (44 atoms, 30 k-points, with a search for the band edges over many further k-points): 15 s on 16 vCPUs (Intel Xeon).", "Together these used 11 vCPU-minutes."]}}